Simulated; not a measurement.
{"formula": "C8H5Cl2NO2S4", "space_group": "P-1", "property": "refractive index and optical absorption", "method": {"name": "r²SCAN+rVV10 by independent particles, moved to HSE06's gap, without excitons, local fields, phonons or spin–orbit coupling", "program": "dft", "known_error": "In our tests on three crystals of molecules or rare-gas atoms the refractive index was 6 to 9% too high, partly because their relaxed cells are denser than the measured ones."}, "notes": ["Local fields, which are strong in a molecule or a molecular ion, would lower the index most along its bonds, and can halve the birefringence, though they hardly changed a carbonate's.", "The onsets rest on HSE06's gap, which is too narrow in such crystals, and leave out excitons, which lower a real edge and so take back much of that error, or reverse it. In our two tests, that gap lay 0.3 and 0.4 eV above the measured edge of absorption.", "The remaining notes are on the crystal's structure and ground state.", "In a crystal of molecules, the gap in r²SCAN+rVV10 was typically 35 to 45% narrower than by G₀W₀ in our tests."], "structure": {"cell": {"a": 7.634, "b": 8.015, "c": 10.053, "alpha": 85.49, "beta": 88.16, "gamma": 84.46}, "sites": [["C", "2i", 0.0414, 0.2245, 0.1993], ["C", "2i", 0.1437, 0.7494, 0.835], ["C", "2i", 0.1748, 0.7229, 0.9687], ["C", "2i", 0.2287, 0.6688, 0.5043], ["C", "2i", 0.2588, 0.6325, 0.637], ["C", "2i", 0.2882, 0.4566, 0.6821], ["C", "2i", 0.4097, 0.9976, 0.7957], ["C", "2i", 0.4327, 0.8309, 0.7339], ["H", "2i", 0.2983, 0.0761, 0.7519], ["H", "2i", 0.3865, 0.9841, 0.9034], ["H", "2i", 0.4783, 0.8498, 0.6301], ["H", "2i", 0.4723, 0.9367, 0.2231], ["H", "2i", 0.467, 0.2564, 0.2149], ["O", "2i", 0.1015, 0.1988, 0.3112], ["O", "2i", 0.3216, 0.3983, 0.7953], ["N", "2i", 0.2659, 0.7546, 0.7288], ["S", "2i", 0.002, 0.7272, 0.0834], ["S", "2i", 0.1881, 0.2394, 0.0582], ["S", "2i", 0.2213, 0.5085, 0.4012], ["S", "2i", 0.2647, 0.3202, 0.5512], ["Cl", "2i", 0.1922, 0.8667, 0.4315], ["Cl", "2i", 0.374, 0.6774, 0.0405]], "relaxed_in": "r²SCAN+rVV10", "starting_structure": "a measured one from the Crystallography Open Database"}, "values": {"refractive_index_at_long_wavelengths": 1.98, "electronic_permittivity": 3.91, "refractive_index_at_589_nm": 2.08, "refractive_index_at_589_nm_by_polarisation": {"at 36° from b": 1.86, "at 43° from a": 1.9, "at 12° from c": 2.43}, "birefringence_at_long_wavelengths": 0.431, "birefringence_at_589_nm": 0.571, "abbe_number": 9.5, "onset_of_direct_absorption_at_1_per_μm_eV": 3.01, "onset_above_band_gap_eV": 0.04, "onset_of_direct_absorption_at_10_per_μm_eV": 3.16, "direct_absorption_at_589_nm_per_μm": 0, "efficiency_of_an_ideal_solar_cell_0.5_μm_thick_by_direct_absorption_percent": 4.4}, "ground_state": {"method": "r²SCAN+rVV10", "program": "dft", "energy_above_hull_meV_per_atom": 315, "magnetic_order": "none"}, "notes_on_the_results": {"notes": ["Every transition is moved up by 0.74 eV, which makes the least direct gap 2.98 eV, as in HSE06. That is also its band gap, to within 0.02 eV.", "The transition across r²SCAN+rVV10's least direct gap, at Γ, is forbidden or nearly so: its Kane energy 2|p|²/m is under 0.01 eV. The first transition at that point whose mean Kane energy is 1 eV or more lies 1.48 eV higher.", "Some polarisation reaches 1 per μm at 2.99 eV, and at 3.34 eV all of them do, a spread of 0.35 eV. The first polarisation lies at 13° from c and the last nearly perpendicular to the ac plane, 88° apart.", "Up to 10 eV, the mean ε₂, smoothed by 0.1 eV, has 5 peaks, of which the lowest in energy and the most prominent are 3.5 at 3.3 eV, 3.5 at 4.4 eV, 2.9 at 5.4 eV and 3.1 at 6.6 eV.", "Sunlight (AM1.5G) offers 2.0 mA/cm² above the band gap of 2.97 eV, of which a film 500 nm thick on a mirror, with no reflection at its front, absorbs 1.8. With only the radiative loss of a perfect absorber with that gap, a film's efficiency would be 4.4%.", "The remaining notes are on the crystal's structure and ground state.", "Its volume ends 6% smaller than in the measured structure from which it began. The calculation leaves out thermal and zero-point expansion."]}, "run_times": {"this_property": ["HSE06 single point with band energies (44 atoms, 18 k-points, bands at 6 k-points): 39 s on 32 vCPUs (Intel Xeon).", "r²SCAN+rVV10 single point with independent-particle optics (44 atoms, 32 k-points, 16-point k-mesh for the optics, 223 bands, k·p interpolation between the k-points): 45 s on 16 vCPUs (Intel Xeon).", "r²SCAN+rVV10 single point with independent-particle optics (44 atoms, 32 k-points, 1 k-point for the optics, 62 empty bands): 35 s on 16 vCPUs (Intel Xeon).", "Together these used 42 vCPU-minutes."]}}